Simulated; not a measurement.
{"material": "Sn(100) on Sn-ended SrSnO₃(010) (orthorhombic perovskite structure)", "family": "metal films on oxides and halides", "design": {"metal": "Sn(100)", "substrate": "SrSnO3(010):Sn"}, "interface": "Sn(100) on Sn-ended SrSnO₃(010) (orthorhombic perovskite structure)", "metal_structure": "β-tin", "model": "A clean film on a clean face, at 0 K. It is strained to a common cell with at least six of its atoms to a layer, and never to a smaller one or a multiple of that, even where the two lattices match, so it usually meets the face at many different sites. The work of adhesion is the work to part them, or twice the metal's surface energy if that is less. The contact angle follows from it by the Young–Dupré equation.", "method": "r²SCAN+rVV10 with PAW at 450 eV, in the DFT code. The learned potential PET-MAD searched for the face's reconstruction and the film's placing, and DFT relaxed the lowest that it found, with the ceramic's lower half held and the film's outer layers rigid. There is no dipole correction. Each material's crystal and surface energy, and an insulator's band edges, were calculated once beforehand, and aren't among this design's timed runs.", "check_against_measurements": {"summary": "The work of adhesion was compared with published wetting, mostly read at second hand (Harding 1970, Ogino 1973, Li 1992, Gladkikh 2015, and others). Nearly all is of liquid drops, whose works were divided by 0.78, the median ratio of the liquids' measured tensions to the calculated surface energies. On 46 pairs, changes were 0.73 J/m² off, against 0.84 for predicting none, but changes of substrate alone were no better than predicting none, and Fe, Co and Ni on silica came out about 1 J/m² too low. So the least change is supported only for a change of metal. A single contact angle, fitted to all pairs, does better, at 0.60. Pairs that reacted in the laboratory were left out, though some are allowed here, such as Ti on MgO. The angle was not scored, and the height and the barrier are unchecked. Three pairs that were found later, on Y₂O₃ and BaTiO₃, were missed by 0.4 to 0.6 J/m², and leave those figures nearly as they are. Only 16 of the listed crystals were compared, so the rest are unchecked, as are films of Sb, Bi and compounds.", "properties": {"work of adhesion": {"bar": "missed, with an error in a change of 0.73 J/m² where at most 0.45 was allowed, and 73% of signs right where 80% were needed", "least_change_taken_as_resolved": "0.8 J/m²"}}, "failed": {"a work of adhesion's change between two substrates": "an error in a change of 0.68 J/m², against a bar of 0.45 and 0.60 for predicting no change"}}, "warnings": ["This face's ending names its highest atoms, or an ionic crystal's highest cation, which needn't make up its whole outer plane.", "A barrier below about 1 eV may be no barrier at all, since r²SCAN's Fermi level stops near its own conduction edge, which lies up to 0.8 eV below HSE06's."], "work_of_adhesion_J_per_m2": 1.03, "work_to_part_J_per_m2": 1.03, "work_to_part_before_sides_relax_J_per_m2": 1.62, "work_to_part_by_PET_MAD_J_per_m2": 0.84, "given_back_as_sides_relax_J_per_m2": {"film": 0.19, "ceramic": 0.4}, "contact_angle_degrees": 42, "metal_surface_energy_J_per_m2": 0.59, "ceramic_surface_energy_mean_of_both_faces_J_per_m2": 1.5, "first_layer_above_highest_ceramic_atom_angstrom": 2.18, "first_layer_to_nearest_ceramic_atom": {"Sn–Sr": {"least_angstrom": 4.45, "mean_angstrom": 4.96, "film_atoms": 14, "film_atoms_near_the_least": 4, "near_means_within_angstrom": 0.35}, "Sn–O": {"least_angstrom": 2.19, "mean_angstrom": 2.75, "film_atoms": 14, "film_atoms_near_the_least": 8, "near_means_within_angstrom": 0.35}, "Sn–Sn": {"least_angstrom": 2.94, "mean_angstrom": 3.16, "film_atoms": 14, "film_atoms_near_the_least": 10, "near_means_within_angstrom": 0.35}}, "in_the_top_angstrom_of_a_cell_of_the_bare_face": "4 O and 2 Sn", "area_angstrom2": 130.3, "film_principal_strains": [0.0329, -0.0262], "angle_as_laid_between_film_shortest_in_plane_bond_and_face_shortest_repeat_degrees": 15.9, "k_mesh": [5, 1, 1], "electron_barrier_with_HSE06_edges_eV": 0.71, "ceramic_HSE06_gap_on_its_mesh_eV": 3.64, "barrier_range_over_the_middle_atoms_eV": 0.23, "barrier_definition": "The bulk's HSE06 conduction edge, lined up on the electrostatic potential at the slab's middle atoms, less the slab's r²SCAN+rVV10 Fermi level. The range is the span of those atoms' line-ups. That span is between single sites of a thin, relaxed slab, and isn't the mean's error. In 173 test designs the innermost atoms alone moved the mean by at most about 0.25 eV.", "bulk_HSE06_and_r2SCAN_edges_seconds_on_16_CPUs": 79, "crystals": ["SrSnO₃ is indexed in Pnma, with a = 5.713 Å, b = 8.066 Å, c = 5.703 Å, as DFT relaxed it. It started from the Crystallography Open Database's entry 9014162, which PET-MAD relaxed first."], "structure_relaxed_by_PET_MAD": {"cell_angstrom": [[0.0, 5.713, 0.0], [-22.813, 0.0, 0.0], [0.0, 0.0, 36.852]], "elements": ["Sr", "Sr", "Sr", "Sr", "Sr", "Sr", "Sr", "Sr", "O", "O", "O", "O", "O", "O", "O", "O", "O", "O", "O", "O", "O", "O", "O", "O", "Sn", "Sn", "Sn", "Sn", "Sn", "Sn", "Sn", "Sn", "O", "O", "O", "O", "O", "O", "O", "O", "Sr", "Sr", "Sr", "Sr", "Sr", "Sr", "Sr", "Sr", "O", "O", "O", "O", "O", "O", "O", "O", "O", "O", "O", "O", "O", "O", "O", "O", "Sn", "Sn", "Sn", "Sn", "Sn", "Sn", "Sn", "Sn", "O", "O", "O", "O", "O", "O", "O", "O", "Sr", "Sr", "Sr", "Sr", "Sr", "Sr", "Sr", "Sr", "O", "O", "O", "O", "O", "O", "O", "O", "O", "O", "O", "O", "O", "O", "O", "O", "Sn", "Sn", "Sn", "Sn", "Sn", "Sn", "Sn", "Sn", "O", "O", "O", "O", "O", "O", "O", "O", "Sr", "Sr", "Sr", "Sr", "Sr", "Sr", "Sr", "Sr", "O", "O", "O", "O", "O", "O", "O", "O", "O", "O", "O", "O", "O", "O", "O", "O", "Sn", "Sn", "Sn", "Sn", "Sn", "Sn", "Sn", "Sn", "O", "O", "O", "O", "O", "O", "O", "O", "Sn", "Sn", "Sn", "Sn", "Sn", "Sn", "Sn", "Sn", "Sn", "Sn", "Sn", "Sn", "Sn", "Sn", "Sn", "Sn", "Sn", "Sn", "Sn", "Sn", "Sn", "Sn", "Sn", "Sn", "Sn", "Sn", "Sn", "Sn", "Sn", "Sn", "Sn", "Sn", "Sn", "Sn", "Sn", "Sn", "Sn", "Sn", "Sn", "Sn", "Sn", "Sn", "Sn", "Sn", "Sn", "Sn", "Sn", "Sn", "Sn", "Sn", "Sn", "Sn", "Sn", "Sn", "Sn", "Sn"], "positions_angstrom": [[-14.169, 0.195, 5.661], [-8.466, 0.195, 5.661], [-2.762, 0.195, 5.661], [-19.872, 0.195, 5.661], [-17.202, 3.051, 5.661], [-11.498, 3.051, 5.661], [-5.795, 3.051, 5.661], [-0.092, 3.051, 5.661], [-13.966, 2.762, 5.5], [-8.262, 2.762, 5.5], [-2.559, 2.762, 5.5], [-19.669, 2.762, 5.5], [-11.702, 5.619, 5.5], [-5.998, 5.619, 5.5], [-0.295, 5.619, 5.5], [-17.405, 5.619, 5.5], [-15.423, 4.556, 7.308], [-9.72, 4.556, 7.308], [-4.016, 4.556, 7.308], [-21.126, 4.556, 7.308], [-15.948, 1.699, 7.308], [-10.244, 1.699, 7.308], [-4.541, 1.699, 7.308], [-21.651, 1.699, 7.308], [-14.268, 2.872, 7.51], [-8.565, 2.872, 7.51], [-2.862, 2.872, 7.51], [-19.972, 2.872, 7.51], [-17.102, 0.015, 7.51], [-11.398, 0.015, 7.51], [-5.695, 0.015, 7.51], [-22.805, 0.015, 7.51], [-13.078, 1.195, 7.791], [-7.375, 1.195, 7.791], [-1.671, 1.195, 7.791], [-18.781, 1.195, 7.791], [-12.589, 4.052, 7.792], [-6.886, 4.052, 7.792], [-1.183, 4.052, 7.792], [-18.292, 4.052, 7.792], [-14.235, 5.556, 9.565], [-8.532, 5.556, 9.565], [-2.829, 5.556, 9.565], [-19.938, 5.556, 9.565], [-11.43, 2.699, 9.565], [-5.727, 2.699, 9.565], [-0.024, 2.699, 9.565], [-17.133, 2.699, 9.565], [-14.618, 2.936, 9.552], [-8.915, 2.936, 9.552], [-3.212, 2.936, 9.552], [-20.321, 2.936, 9.552], [-16.751, 0.08, 9.552], [-11.048, 0.08, 9.552], [-5.344, 0.08, 9.552], [-22.454, 0.08, 9.552], [-12.638, 4.092, 11.308], [-6.934, 4.092, 11.308], [-1.231, 4.092, 11.308], [-18.341, 4.092, 11.308], [-13.027, 1.236, 11.308], [-7.324, 1.236, 11.308], [-1.621, 1.236, 11.308], [-18.73, 1.236, 11.308], [-17.11, 0.0, 11.568], [-11.406, 0.0, 11.568], [-5.703, 0.0, 11.568], [0.0, 0.0, 11.568], [-14.258, 2.857, 11.568], [-8.555, 2.857, 11.568], [-2.852, 2.857, 11.568], [-19.961, 2.857, 11.568], [-15.873, 1.616, 11.854], [-10.17, 1.616, 11.854], [-4.467, 1.616, 11.854], [-21.576, 1.616, 11.854], [-15.494, 4.473, 11.854], [-9.791, 4.473, 11.854], [-4.088, 4.473, 11.854], [-21.198, 4.473, 11.854], [-14.27, 0.151, 13.566], [-8.584, 0.154, 13.586], [-2.898, 0.155, 13.583], [-19.998, 0.154, 13.557], [-17.072, 3.012, 13.556], [-11.359, 3.014, 13.583], [-5.674, 3.012, 13.586], [-22.8, 3.01, 13.566], [-13.867, 2.788, 13.606], [-8.186, 2.79, 13.627], [-2.492, 2.79, 13.618], [-19.577, 2.788, 13.591], [-11.765, 5.644, 13.618], [-6.072, 5.644, 13.628], [-0.39, 5.642, 13.607], [-17.493, 5.641, 13.591], [-15.495, 4.471, 15.336], [-9.778, 4.49, 15.387], [-4.083, 4.49, 15.387], [-21.204, 4.48, 15.338], [-15.865, 1.624, 15.334], [-10.172, 1.633, 15.384], [-4.478, 1.633, 15.384], [-21.574, 1.615, 15.334], [-14.254, 2.862, 15.617], [-8.559, 2.864, 15.657], [-2.862, 2.865, 15.638], [-19.967, 2.861, 15.582], [-17.103, 0.006, 15.583], [-11.393, 0.009, 15.64], [-5.698, 0.008, 15.658], [-0.001, 0.006, 15.619], [-13.006, 1.266, 15.937], [-7.306, 1.264, 15.972], [-1.601, 1.268, 15.938], [-18.7, 1.274, 15.9], [-12.655, 4.124, 15.938], [-6.95, 4.12, 15.972], [-1.25, 4.122, 15.938], [-18.369, 4.131, 15.902], [-14.203, 5.544, 17.585], [-8.514, 5.556, 17.649], [-2.774, 5.558, 17.641], [-19.937, 5.552, 17.531], [-11.483, 2.7, 17.642], [-5.743, 2.698, 17.648], [-0.049, 2.688, 17.585], [-17.132, 2.696, 17.53], [-14.706, 2.974, 17.693], [-9.024, 2.952, 17.741], [-3.272, 2.945, 17.714], [-20.406, 2.952, 17.621], [-16.658, 0.098, 17.621], [-10.986, 0.09, 17.717], [-5.232, 0.098, 17.743], [-22.364, 0.118, 17.694], [-12.72, 4.138, 19.265], [-6.98, 4.15, 19.255], [-1.19, 4.137, 19.239], [-18.312, 4.104, 19.203], [-13.061, 1.282, 19.238], [-7.274, 1.294, 19.258], [-1.537, 1.282, 19.269], [-18.753, 1.244, 19.205], [-17.172, 5.724, 19.562], [-11.528, 5.718, 19.683], [-5.746, 5.709, 19.719], [-22.793, 5.717, 19.701], [-14.274, 2.86, 19.699], [-8.509, 2.853, 19.715], [-2.726, 2.864, 19.675], [-19.892, 2.868, 19.56], [-16.154, 1.82, 19.989], [-10.381, 1.782, 20.144], [-4.497, 1.793, 20.191], [-21.575, 1.793, 20.139], [-15.488, 4.652, 20.145], [-9.749, 4.65, 20.188], [-3.863, 4.64, 20.139], [-20.907, 4.679, 19.983], [-23.088, 5.154, 22.567], [-26.226, 5.005, 22.218], [-29.349, 5.159, 22.53], [-32.397, 4.992, 22.302], [-35.582, 5.189, 22.511], [-38.654, 4.965, 22.304], [-42.785, 5.014, 21.936], [-24.271, 2.332, 22.517], [-27.455, 2.133, 22.308], [-30.505, 2.304, 22.528], [-33.628, 2.146, 22.228], [-36.772, 2.294, 22.564], [-39.886, 2.147, 21.959], [-44.013, 2.116, 22.3], [-21.238, 2.285, 25.518], [-24.596, 2.304, 25.425], [-27.763, 2.298, 25.563], [-31.063, 2.306, 25.427], [-34.239, 2.299, 25.55], [-37.54, 2.293, 25.436], [-40.786, 2.25, 25.424], [-22.296, 5.148, 25.435], [-25.6, 5.154, 25.553], [-28.777, 5.16, 25.427], [-32.076, 5.154, 25.566], [-35.243, 5.16, 25.42], [-38.597, 5.142, 25.523], [-41.865, 5.105, 25.432], [-22.995, 5.147, 28.418], [-26.254, 5.147, 28.418], [-29.513, 5.147, 28.418], [-32.772, 5.147, 28.418], [-36.031, 5.147, 28.418], [-39.29, 5.147, 28.418], [-42.549, 5.147, 28.418], [-23.81, 2.29, 28.418], [-27.069, 2.29, 28.418], [-30.328, 2.29, 28.418], [-33.587, 2.29, 28.418], [-36.846, 2.29, 28.418], [-40.105, 2.29, 28.418], [-43.364, 2.29, 28.418], [-21.366, 2.29, 31.352], [-24.625, 2.29, 31.352], [-27.884, 2.29, 31.352], [-31.143, 2.29, 31.352], [-34.402, 2.29, 31.352], [-37.661, 2.29, 31.352], [-40.92, 2.29, 31.352], [-22.18, 5.147, 31.352], [-25.44, 5.147, 31.352], [-28.698, 5.147, 31.352], [-31.957, 5.147, 31.352], [-35.216, 5.147, 31.352], [-38.475, 5.147, 31.352], [-41.734, 5.147, 31.352]]}, "structure_relaxed_by_DFT": {"cell_angstrom": [[0.0, 5.713, 0.0], [-22.813, 0.0, 0.0], [0.0, 0.0, 36.852]], "elements": ["Sr", "Sr", "Sr", "Sr", "Sr", "Sr", "Sr", "Sr", "O", "O", "O", "O", "O", "O", "O", "O", "O", "O", "O", "O", "O", "O", "O", "O", "Sn", "Sn", "Sn", "Sn", "Sn", "Sn", "Sn", "Sn", "O", "O", "O", "O", "O", "O", "O", "O", "Sr", "Sr", "Sr", "Sr", "Sr", "Sr", "Sr", "Sr", "O", "O", "O", "O", "O", "O", "O", "O", "O", "O", "O", "O", "O", "O", "O", "O", "Sn", "Sn", "Sn", "Sn", "Sn", "Sn", "Sn", "Sn", "O", "O", "O", "O", "O", "O", "O", "O", "Sr", "Sr", "Sr", "Sr", "Sr", "Sr", "Sr", "Sr", "O", "O", "O", "O", "O", "O", "O", "O", "O", "O", "O", "O", "O", "O", "O", "O", "Sn", "Sn", "Sn", "Sn", "Sn", "Sn", "Sn", "Sn", "O", "O", "O", "O", "O", "O", "O", "O", "Sr", "Sr", "Sr", "Sr", "Sr", "Sr", "Sr", "Sr", "O", "O", "O", "O", "O", "O", "O", "O", "O", "O", "O", "O", "O", "O", "O", "O", "Sn", "Sn", "Sn", "Sn", "Sn", "Sn", "Sn", "Sn", "O", "O", "O", "O", "O", "O", "O", "O", "Sn", "Sn", "Sn", "Sn", "Sn", "Sn", "Sn", "Sn", "Sn", "Sn", "Sn", "Sn", "Sn", "Sn", "Sn", "Sn", "Sn", "Sn", "Sn", "Sn", "Sn", "Sn", "Sn", "Sn", "Sn", "Sn", "Sn", "Sn", "Sn", "Sn", "Sn", "Sn", "Sn", "Sn", "Sn", "Sn", "Sn", "Sn", "Sn", "Sn", "Sn", "Sn", "Sn", "Sn", "Sn", "Sn", "Sn", "Sn", "Sn", "Sn", "Sn", "Sn", "Sn", "Sn", "Sn", "Sn"], "positions_angstrom": [[-14.169, 0.195, 5.661], [-8.466, 0.195, 5.661], [-2.762, 0.195, 5.661], [-19.872, 0.195, 5.661], [-17.202, 3.051, 5.661], [-11.498, 3.051, 5.661], [-5.795, 3.051, 5.661], [-0.092, 3.051, 5.661], [-13.966, 2.762, 5.5], [-8.262, 2.762, 5.5], [-2.559, 2.762, 5.5], [-19.669, 2.762, 5.5], [-11.702, 5.619, 5.5], [-5.998, 5.619, 5.5], [-0.295, 5.619, 5.5], [-17.405, 5.619, 5.5], [-15.423, 4.556, 7.308], [-9.72, 4.556, 7.308], [-4.016, 4.556, 7.308], [-21.126, 4.556, 7.308], [-15.948, 1.699, 7.308], [-10.244, 1.699, 7.308], [-4.541, 1.699, 7.308], [-21.651, 1.699, 7.308], [-14.268, 2.872, 7.51], [-8.565, 2.872, 7.51], [-2.862, 2.872, 7.51], [-19.972, 2.872, 7.51], [-17.102, 0.015, 7.51], [-11.398, 0.015, 7.51], [-5.695, 0.015, 7.51], [-22.805, 0.015, 7.51], [-13.078, 1.195, 7.791], [-7.375, 1.195, 7.791], [-1.671, 1.195, 7.791], [-18.781, 1.195, 7.791], [-12.589, 4.052, 7.792], [-6.886, 4.052, 7.792], [-1.183, 4.052, 7.792], [-18.292, 4.052, 7.792], [-14.235, 5.556, 9.565], [-8.532, 5.556, 9.565], [-2.829, 5.556, 9.565], [-19.938, 5.556, 9.565], [-11.43, 2.699, 9.565], [-5.727, 2.699, 9.565], [-0.024, 2.699, 9.565], [-17.133, 2.699, 9.565], [-14.618, 2.936, 9.552], [-8.915, 2.936, 9.552], [-3.212, 2.936, 9.552], [-20.321, 2.936, 9.552], [-16.751, 0.08, 9.552], [-11.048, 0.08, 9.552], [-5.344, 0.08, 9.552], [-22.454, 0.08, 9.552], [-12.638, 4.092, 11.308], [-6.934, 4.092, 11.308], [-1.231, 4.092, 11.308], [-18.341, 4.092, 11.308], [-13.027, 1.236, 11.308], [-7.324, 1.236, 11.308], [-1.621, 1.236, 11.308], [-18.73, 1.236, 11.308], [-17.11, 0.0, 11.568], [-11.406, 0.0, 11.568], [-5.703, 0.0, 11.568], [0.0, 0.0, 11.568], [-14.258, 2.857, 11.568], [-8.555, 2.857, 11.568], [-2.852, 2.857, 11.568], [-19.961, 2.857, 11.568], [-15.873, 1.616, 11.854], [-10.17, 1.616, 11.854], [-4.467, 1.616, 11.854], [-21.576, 1.616, 11.854], [-15.494, 4.473, 11.854], [-9.791, 4.473, 11.854], [-4.088, 4.473, 11.854], [-21.198, 4.473, 11.854], [-14.26, 0.148, 13.574], [-8.578, 0.152, 13.598], [-2.897, 0.154, 13.594], [-19.993, 0.15, 13.564], [-17.076, 3.007, 13.564], [-11.36, 3.01, 13.594], [-5.679, 3.008, 13.598], [-22.809, 3.005, 13.574], [-13.864, 2.785, 13.59], [-8.188, 2.789, 13.615], [-2.497, 2.789, 13.604], [-19.573, 2.785, 13.575], [-11.76, 5.646, 13.605], [-6.069, 5.646, 13.615], [-0.393, 5.642, 13.591], [-17.497, 5.642, 13.575], [-15.507, 4.456, 15.291], [-9.789, 4.474, 15.354], [-4.097, 4.474, 15.354], [-21.216, 4.462, 15.297], [-15.853, 1.606, 15.297], [-10.159, 1.617, 15.354], [-4.467, 1.618, 15.354], [-21.562, 1.6, 15.291], [-14.257, 2.859, 15.604], [-8.56, 2.861, 15.655], [-2.863, 2.863, 15.632], [-19.967, 2.858, 15.568], [-17.101, 0.002, 15.567], [-11.392, 0.006, 15.633], [-5.696, 0.004, 15.655], [0.001, 0.002, 15.604], [-13.004, 1.26, 15.897], [-7.305, 1.258, 15.94], [-1.599, 1.264, 15.9], [-18.696, 1.271, 15.861], [-12.656, 4.12, 15.9], [-6.951, 4.114, 15.94], [-1.252, 4.117, 15.897], [-18.372, 4.128, 15.861], [-14.219, 5.545, 17.574], [-8.523, 5.558, 17.652], [-2.776, 5.56, 17.64], [-19.929, 5.553, 17.529], [-11.478, 2.702, 17.64], [-5.731, 2.701, 17.651], [-0.035, 2.688, 17.573], [-17.138, 2.697, 17.528], [-14.708, 2.968, 17.638], [-9.022, 2.948, 17.705], [-3.261, 2.943, 17.678], [-20.389, 2.94, 17.579], [-16.677, 0.083, 17.579], [-10.993, 0.086, 17.679], [-5.232, 0.092, 17.706], [-22.36, 0.112, 17.638], [-12.732, 4.147, 19.209], [-6.984, 4.158, 19.202], [-1.189, 4.147, 19.178], [-18.322, 4.111, 19.183], [-13.063, 1.29, 19.176], [-7.269, 1.302, 19.203], [-1.521, 1.291, 19.21], [-18.743, 1.254, 19.182], [-17.165, 5.725, 19.532], [-11.536, 5.724, 19.655], [-5.743, 5.711, 19.697], [-22.782, 5.715, 19.66], [-14.283, 2.857, 19.659], [-8.51, 2.855, 19.697], [-2.716, 2.868, 19.654], [-19.899, 2.868, 19.533], [-16.142, 1.818, 19.895], [-10.397, 1.793, 20.087], [-4.5, 1.806, 20.128], [-21.588, 1.789, 20.05], [-15.478, 4.645, 20.051], [-9.75, 4.661, 20.127], [-3.853, 4.65, 20.085], [-20.922, 4.675, 19.894], [-23.132, 5.147, 22.526], [-26.319, 5.028, 22.227], [-29.418, 5.198, 22.484], [-32.468, 5.024, 22.287], [-35.636, 5.192, 22.45], [-38.684, 4.952, 22.249], [-42.873, 5.0, 21.943], [-24.236, 2.337, 22.451], [-27.404, 2.168, 22.287], [-30.453, 2.341, 22.483], [-33.554, 2.17, 22.229], [-36.742, 2.288, 22.524], [-39.817, 2.138, 21.949], [-44.001, 2.099, 22.25], [-21.279, 2.267, 25.369], [-24.678, 2.293, 25.324], [-27.848, 2.285, 25.431], [-31.123, 2.292, 25.323], [-34.24, 2.286, 25.406], [-37.602, 2.269, 25.322], [-40.819, 2.217, 25.247], [-22.251, 5.124, 25.32], [-25.618, 5.144, 25.402], [-28.734, 5.149, 25.322], [-32.009, 5.142, 25.429], [-35.179, 5.149, 25.32], [-38.573, 5.125, 25.37], [-41.847, 5.074, 25.25], [-22.998, 5.141, 28.292], [-26.257, 5.141, 28.292], [-29.516, 5.141, 28.292], [-32.775, 5.141, 28.292], [-36.034, 5.141, 28.292], [-39.293, 5.141, 28.292], [-42.552, 5.141, 28.292], [-23.813, 2.284, 28.292], [-27.072, 2.284, 28.292], [-30.33, 2.284, 28.292], [-33.59, 2.284, 28.292], [-36.848, 2.284, 28.292], [-40.108, 2.284, 28.292], [-43.366, 2.284, 28.292], [-21.368, 2.284, 31.225], [-24.627, 2.284, 31.225], [-27.886, 2.284, 31.225], [-31.145, 2.284, 31.225], [-34.404, 2.284, 31.225], [-37.663, 2.284, 31.225], [-40.922, 2.284, 31.225], [-22.183, 5.141, 31.225], [-25.442, 5.141, 31.225], [-28.701, 5.141, 31.225], [-31.96, 5.141, 31.225], [-35.219, 5.141, 31.225], [-38.478, 5.141, 31.225], [-41.737, 5.141, 31.225]]}, "notes_on_the_results": {"warnings": ["The ceramic's top, from which the height is taken, is at its highest O, and 0.25 Å above the bare face's. Of the atoms in its outer 1 Å, 6 of 16 O have risen by 0.17 to 0.25 Å and 8 of 16 O have sunk by 0.21 to 0.24 Å. The rest have kept their heights within 0.1 Å."]}, "run_times": ["search of a film's placings with PET-MAD (216 atoms): 254 s on 16 vCPUs (AMD EPYC).", "r²SCAN+rVV10 relaxation of a slab (216 atoms): 281 s on 60 vCPUs (AMD EPYC).", "r²SCAN+rVV10 relaxation of a slab, 4 runs (56 to 160 atoms): 82 to 1,655 s each on 16 vCPUs (AMD EPYC, Intel Xeon).", "r²SCAN+rVV10 levels of a slab (216 atoms): 111 s on 60 vCPUs (AMD EPYC)."]}